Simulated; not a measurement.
{"series": "Selective deposition: Ru(EtCp)₂ [bis(ethylcyclopentadienyl)ruthenium] on a layer of each inhibitor on bare Ta(110)", "what_changes": "the inhibitor", "about": "These values are gathered from the members' own records, and the series may have further members that aren't given here. A pair of members is compared in the methods that have both. The methods disagree on it if two put it in opposite orders, each by more than any stated margin, and it's otherwise too close to tell if one is within that margin. Signs are counted likewise. A percentage is null where the mean size is within the margin. Agreement between methods doesn't show that they're right.", "quantities": [{"quantity": "the whole precursor's adsorption energy on the full layer, in eV", "methods_and_checks": ["Plane-wave PAW DFT on slabs in the DFT code. Learned potentials proposed the structures, r²SCAN+rVV10 converged them, and any other method is a single point on those. Energies have no zero-point terms. Each member has the fastest of its searched reactions, by transition-state theory at 250 °C and 10 Pa, so the sort can change along the series. A product can fall back until its by-product leaves, or until a further step uses it up, which is assumed to take a second. An H atom that splits off an arriving molecule on a metal is assumed not to return. The layer is one packing in a small periodic cell, on an ideal slab, and a missing molecule repeats in every cell. A real layer has a range of gaps, and boundaries and dirt, and can spread aside to make room. A co-reactant can also change it, as by hydrolysing a silane's remaining ligands. So these numbers don't say whether a real film grows. No barrier in a layer has been checked against a measurement. Forty cases on layers were searched again, from another seed and with twice the effort. In r²SCAN+rVV10, 76 bound states moved by 0.06 eV on average (5% of the binding), and three were lower by 0.2 to 0.9 eV. 126 reactions' tops moved by 0.15 eV (13% of their mean distance from the gas's level): 12 were lower by 0.2 to 1.3 eV, and 14 higher by 0.2 to 1.0. So the fastest rate at 250 °C moved over a hundredfold on 17 of 75 faces. Both searches share their potentials and their rules for sites, and can miss the same path. These are calculated steps on ideal slabs, and no forecast of whether or where a film grows, even where the methods agree. A rule that we built on such steps called 22 of 50 published cases of selective deposition rightly (44%), where always saying “no selectivity” gets 25."], "members": [{"member": "BuSH [butanethiol]", "r²SCAN+rVV10": -0.68, "rev-vdW-DF2": -0.61, "optB88-vdW": -0.91}, {"member": "SiMe₃(NMe₂) [(dimethylamino)trimethylsilane]", "r²SCAN+rVV10": -2.22, "rev-vdW-DF2": -1.61, "optB88-vdW": -1.76}, {"member": "aniline", "r²SCAN+rVV10": -1.01, "rev-vdW-DF2": -0.88, "optB88-vdW": -1.16}], "agreement": {"margin": 0.1, "all methods": {"on_each_member's_sign": {"agree": 3, "disagree": 0}, "on_each_pair's_order": {"agree": 3, "disagree": 0}}, "rev-vdW-DF2 against r²SCAN+rVV10": {"on_each_member's_sign": {"agree": 3, "disagree": 0}, "on_each_pair's_order": {"agree": 3, "disagree": 0}, "mean_difference": 0.27, "mean_absolute_difference_as_percent_of_the_mean_size": 20.7, "mean_absolute_difference_in_changes_between_members_as_percent_of_their_mean_size": 35.1}, "optB88-vdW against r²SCAN+rVV10": {"on_each_member's_sign": {"agree": 3, "disagree": 0}, "on_each_pair's_order": {"agree": 3, "disagree": 0}, "mean_difference": 0.0267, "mean_absolute_difference_as_percent_of_the_mean_size": 21.5, "mean_absolute_difference_in_changes_between_members_as_percent_of_their_mean_size": 44.8}}}, {"quantity": "the energy of the fastest reaction's top on the full layer, from the reactants, in eV", "methods_and_checks": ["Plane-wave PAW DFT on slabs in the DFT code. Learned potentials proposed the structures, r²SCAN+rVV10 converged them, and any other method is a single point on those. Energies have no zero-point terms. Each member has the fastest of its searched reactions, by transition-state theory at 250 °C and 10 Pa, so the sort can change along the series. A product can fall back until its by-product leaves, or until a further step uses it up, which is assumed to take a second. An H atom that splits off an arriving molecule on a metal is assumed not to return. The layer is one packing in a small periodic cell, on an ideal slab, and a missing molecule repeats in every cell. A real layer has a range of gaps, and boundaries and dirt, and can spread aside to make room. A co-reactant can also change it, as by hydrolysing a silane's remaining ligands. So these numbers don't say whether a real film grows. No barrier in a layer has been checked against a measurement. Forty cases on layers were searched again, from another seed and with twice the effort. In r²SCAN+rVV10, 76 bound states moved by 0.06 eV on average (5% of the binding), and three were lower by 0.2 to 0.9 eV. 126 reactions' tops moved by 0.15 eV (13% of their mean distance from the gas's level): 12 were lower by 0.2 to 1.3 eV, and 14 higher by 0.2 to 1.0. So the fastest rate at 250 °C moved over a hundredfold on 17 of 75 faces. Both searches share their potentials and their rules for sites, and can miss the same path. These are calculated steps on ideal slabs, and no forecast of whether or where a film grows, even where the methods agree. A rule that we built on such steps called 22 of 50 published cases of selective deposition rightly (44%), where always saying “no selectivity” gets 25."], "members": [{"member": "BuSH [butanethiol]", "note": "Ru(EtCp)₂ → C₁₄H₁₇Ru* + H*, by C–H scission. Its top is a constrained structure, and no saddle. Somewhere on its path inhibitors have moved across the face, with no barrier calculated for that.", "r²SCAN+rVV10": 3.74, "rev-vdW-DF2": 4.2, "optB88-vdW": 4.01}, {"member": "SiMe₃(NMe₂) [(dimethylamino)trimethylsilane]", "note": "No further reaction was searched, since in the learned potential the precursor reacts freely with the face itself. The products of scission of its Ru–EtCp bond didn't keep their bonds as DFT relaxed them."}, {"member": "aniline", "note": "Ru(EtCp)₂ → C₁₄H₁₇Ru* + H*, by C–H scission.", "r²SCAN+rVV10": 0.75, "rev-vdW-DF2": 0.85, "optB88-vdW": 0.67}], "agreement": {"margin": 0.1, "all methods": {"on_each_member's_sign": {"agree": 2, "disagree": 0}, "on_each_pair's_order": {"agree": 1, "disagree": 0}}, "rev-vdW-DF2 against r²SCAN+rVV10": {"on_each_member's_sign": {"agree": 2, "disagree": 0}, "on_each_pair's_order": {"agree": 1, "disagree": 0}, "mean_difference": 0.28, "mean_absolute_difference_as_percent_of_the_mean_size": 12.5, "mean_absolute_difference_in_changes_between_members_as_percent_of_their_mean_size": 12.0}, "optB88-vdW against r²SCAN+rVV10": {"on_each_member's_sign": {"agree": 2, "disagree": 0}, "on_each_pair's_order": {"agree": 1, "disagree": 0}, "mean_difference": 0.095, "mean_absolute_difference_as_percent_of_the_mean_size": 7.8, "mean_absolute_difference_in_changes_between_members_as_percent_of_their_mean_size": 11.7}}}, {"quantity": "the whole precursor's adsorption energy on the layer with one molecule missing, in eV", "methods_and_checks": ["Plane-wave PAW DFT on slabs in the DFT code. Learned potentials proposed the structures, r²SCAN+rVV10 converged them, and any other method is a single point on those. Energies have no zero-point terms. Each member has the fastest of its searched reactions, by transition-state theory at 250 °C and 10 Pa, so the sort can change along the series. A product can fall back until its by-product leaves, or until a further step uses it up, which is assumed to take a second. An H atom that splits off an arriving molecule on a metal is assumed not to return. The layer is one packing in a small periodic cell, on an ideal slab, and a missing molecule repeats in every cell. A real layer has a range of gaps, and boundaries and dirt, and can spread aside to make room. A co-reactant can also change it, as by hydrolysing a silane's remaining ligands. So these numbers don't say whether a real film grows. No barrier in a layer has been checked against a measurement. Forty cases on layers were searched again, from another seed and with twice the effort. In r²SCAN+rVV10, 76 bound states moved by 0.06 eV on average (5% of the binding), and three were lower by 0.2 to 0.9 eV. 126 reactions' tops moved by 0.15 eV (13% of their mean distance from the gas's level): 12 were lower by 0.2 to 1.3 eV, and 14 higher by 0.2 to 1.0. So the fastest rate at 250 °C moved over a hundredfold on 17 of 75 faces. Both searches share their potentials and their rules for sites, and can miss the same path. These are calculated steps on ideal slabs, and no forecast of whether or where a film grows, even where the methods agree. A rule that we built on such steps called 22 of 50 published cases of selective deposition rightly (44%), where always saying “no selectivity” gets 25."], "members": [{"member": "BuSH [butanethiol]", "r²SCAN+rVV10": -0.65, "rev-vdW-DF2": -0.6, "optB88-vdW": -0.89}, {"member": "SiMe₃(NMe₂) [(dimethylamino)trimethylsilane]", "r²SCAN+rVV10": -3.43, "rev-vdW-DF2": -2.73, "optB88-vdW": -2.71}, {"member": "aniline", "r²SCAN+rVV10": -2.54, "rev-vdW-DF2": -2.04, "optB88-vdW": -2.18}], "agreement": {"margin": 0.1, "all methods": {"on_each_member's_sign": {"agree": 3, "disagree": 0}, "on_each_pair's_order": {"agree": 3, "disagree": 0}}, "rev-vdW-DF2 against r²SCAN+rVV10": {"on_each_member's_sign": {"agree": 3, "disagree": 0}, "on_each_pair's_order": {"agree": 3, "disagree": 0}, "mean_difference": 0.417, "mean_absolute_difference_as_percent_of_the_mean_size": 18.9, "mean_absolute_difference_in_changes_between_members_as_percent_of_their_mean_size": 23.4}, "optB88-vdW against r²SCAN+rVV10": {"on_each_member's_sign": {"agree": 3, "disagree": 0}, "on_each_pair's_order": {"agree": 3, "disagree": 0}, "mean_difference": 0.28, "mean_absolute_difference_as_percent_of_the_mean_size": 19.9, "mean_absolute_difference_in_changes_between_members_as_percent_of_their_mean_size": 34.5}}}, {"quantity": "the energy of the fastest reaction's top on the layer with one molecule missing, from the reactants, in eV", "methods_and_checks": ["Plane-wave PAW DFT on slabs in the DFT code. Learned potentials proposed the structures, r²SCAN+rVV10 converged them, and any other method is a single point on those. Energies have no zero-point terms. Each member has the fastest of its searched reactions, by transition-state theory at 250 °C and 10 Pa, so the sort can change along the series. A product can fall back until its by-product leaves, or until a further step uses it up, which is assumed to take a second. An H atom that splits off an arriving molecule on a metal is assumed not to return. The layer is one packing in a small periodic cell, on an ideal slab, and a missing molecule repeats in every cell. A real layer has a range of gaps, and boundaries and dirt, and can spread aside to make room. A co-reactant can also change it, as by hydrolysing a silane's remaining ligands. So these numbers don't say whether a real film grows. No barrier in a layer has been checked against a measurement. Forty cases on layers were searched again, from another seed and with twice the effort. In r²SCAN+rVV10, 76 bound states moved by 0.06 eV on average (5% of the binding), and three were lower by 0.2 to 0.9 eV. 126 reactions' tops moved by 0.15 eV (13% of their mean distance from the gas's level): 12 were lower by 0.2 to 1.3 eV, and 14 higher by 0.2 to 1.0. So the fastest rate at 250 °C moved over a hundredfold on 17 of 75 faces. Both searches share their potentials and their rules for sites, and can miss the same path. These are calculated steps on ideal slabs, and no forecast of whether or where a film grows, even where the methods agree. A rule that we built on such steps called 22 of 50 published cases of selective deposition rightly (44%), where always saying “no selectivity” gets 25."], "members": [{"member": "BuSH [butanethiol]", "note": "Ru(EtCp)₂ → C₁₄H₁₇Ru* + H*, by C–H scission.", "r²SCAN+rVV10": 1.08, "rev-vdW-DF2": 1.27, "optB88-vdW": 0.96}, {"member": "SiMe₃(NMe₂) [(dimethylamino)trimethylsilane]", "note": "Ru(EtCp)₂ → Ru(EtCp)* + EtCp*.", "r²SCAN+rVV10": -3.38, "rev-vdW-DF2": -2.83, "optB88-vdW": -2.98}, {"member": "aniline", "note": "No further reaction was searched, since in the learned potential the precursor reacts freely with the face itself. The products of scission of its Ru–EtCp bond didn't keep their bonds as DFT relaxed them."}], "agreement": {"margin": 0.1, "all methods": {"on_each_member's_sign": {"agree": 2, "disagree": 0}, "on_each_pair's_order": {"agree": 1, "disagree": 0}}, "rev-vdW-DF2 against r²SCAN+rVV10": {"on_each_member's_sign": {"agree": 2, "disagree": 0}, "on_each_pair's_order": {"agree": 1, "disagree": 0}, "mean_difference": 0.37, "mean_absolute_difference_as_percent_of_the_mean_size": 16.6, "mean_absolute_difference_in_changes_between_members_as_percent_of_their_mean_size": 8.1}, "optB88-vdW against r²SCAN+rVV10": {"on_each_member's_sign": {"agree": 2, "disagree": 0}, "on_each_pair's_order": {"agree": 1, "disagree": 0}, "mean_difference": 0.14, "mean_absolute_difference_as_percent_of_the_mean_size": 11.7, "mean_absolute_difference_in_changes_between_members_as_percent_of_their_mean_size": 11.7}}}]}